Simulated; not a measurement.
{"formula": "Sc2TaRu3", "space_group": "P4/mmm", "property": "plasma frequency and Fermi velocity", "method": {"name": "r²SCAN", "program": "The DFT code and BoltzTraP2 26.3.1", "known_error": "In our tests on 28 metals, its plasma frequencies missed the measured ones by 13% in the median and were mostly too high, most of all in the magnets Fe and FeSn, at 1.7 and 2.6 times the measured."}, "notes": ["BoltzTraP2 interpolated the bands from 216 irreducible k-points. The sums over the Fermi surface are at 300 K, without spin–orbit coupling. The plasma frequency is Drude's, unscreened. All electrons are taken to have one mean free path λ, which isn't calculated. Correlations that make electrons heavier are left out."], "values": {"plasma_frequency_eV": 5.03, "rms_fermi_velocity_1e5_m_per_s": 7.76, "resistivity_times_mean_free_path_1e-16_ohm_m2": 15.5, "lowest_plasma_frequency_eV": 4.38, "highest_plasma_frequency_eV": 5.32, "resistivity_times_mean_free_path_along_best_axis_1e-16_ohm_m2": 13.6, "resistivity_times_mean_free_path_along_worst_axis_1e-16_ohm_m2": 21.7}, "structure": {"cell": {"a": 3.17, "c": 9.624}, "sites": [["Sc", "2g", 0, 0, 0.3371], ["Ta", "1a", 0, 0, 0], ["Ru", "1d", 0.5, 0.5, 0.5], ["Ru", "2h", 0.5, 0.5, 0.1561]], "relaxed_in": "r²SCAN", "starting_structure": "a calculated one from the Open Quantum Materials Database"}, "ground_state": {"method": "r²SCAN", "program": "dft", "energy_above_hull_meV_per_atom": 20, "magnetic_order": "none"}, "notes_on_the_results": {"notes": ["The plasma frequency is 5.32 eV in the ab plane and 4.38 along c, with a root mean square of 5.03. On their own k-mesh, these sums have 0.26 states per eV and atom at the Fermi level.", "The resistivity times λ is 13.6 × 10⁻¹⁶ Ω m² in the ab plane and 21.7 along c, with a harmonic mean of 15.5.", "The remaining notes are on the crystal's structure and ground state.", "The crystal lies 20 meV per atom above another structure of this formula, one built by analogy with a form of Sc₂VRu₃, in space group Cmmm."]}, "run_times": {"this_property": ["r²SCAN single point with band energies, 3 runs (6 atoms, 432 k-points): from 12 s (bands at 84 k-points) to 31 s (bands at 320 k-points) on 4 vCPUs (Intel Xeon), summing to 65 s.", "BoltzTraP2, band interpolation and Boltzmann transport, 2 runs (6 atoms, 5 bands): 9 s (84 irreducible k-points) and 9 s (216 irreducible k-points) on 4 vCPUs (Intel Xeon).", "Together these used 5.5 vCPU-minutes."]}}